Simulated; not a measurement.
{"material": "amorphous SiO₂/largely crystalline HfO₂ with an oxide layer of 50% Be and 50% La, at 3.6×10¹⁴ cations/cm²", "family": "thinner and thicker dipole layers between amorphous silica and largely crystalline hafnia", "design": {"dopant": "La", "codopant": "Be", "share": 50, "cations": 4}, "added_cations_1e14_per_cm2": {"Be": 1.81, "La": 1.81}, "method": "Learned potentials made this structure. NEP89 quenched the two films, and PET-MAD relaxed them, and then, with every mass set to 25 u, melted the middle of the stack at 5000 K, held it at 3200 K for 4.5 ps, cooled it to 1400 K in 9 ps and then to 100 K, and relaxed it. r²SCAN at 500 eV (PAW, Γ point, dipole correction) then relaxed it for up to 12 steps, towards 0.12 eV/Å. Atoms tagged 0 stayed where the potentials put them, and those tagged 2 moved as one body. The undoped stacks' and crystalline oxides' values were calculated beforehand in the DFT code, with the same PAW files. A threshold shift is the vacuum step of a blank, which is the same stack with a layer of HfO₂, less this stack's. The blank's layer has as many cations as this one. What HSE06 adds to the blank is taken from a blank with eight. No cell was tested for whether bonds still join the silica to the hafnia.", "check_against_measurements": "At this dose the method failed its check. With La, Al and Y, mean shifts from the blank were 0.165 V off, where predicting no shift gives 0.166, though the three came out in the measured order. From the stack with no layer, which wasn't the check's zero, they were 0.05 V off. The measured values were interpolated or scaled from other doses, and the other elements and quantities are unchecked at this one. No measured shift was compared for Be. Measured with La alone, in other stacks: −55 mV for each 10¹⁴/cm² (Suarez-Segovia et al., IEEE Electron Device Letters), and −0.35 V from a cap of unknown dose (Sato et al., VLSI Symposium 2008).", "limits": "There is no silicon channel, gate metal or fixed charge, and the layer was put at the interface by hand. The potentials have no explicit long-range electrostatics. PET-MAD's energies favour large dipoles more than r²SCAN's do, so it probably exaggerates differences between layers. The slab's free faces can set its gap. The melt's height is fixed by an assumed volume for each oxide, which the added thickness mostly repeats.", "note": "This is one small glass. Its step scatters from glass to glass by 0.6 to 1.2 V, depending on the layer, so only the mean of many is a prediction. A state's shares are as the DFT code divides it among the atoms, and another division would give other shares.", "zero_of_the_shifts": "The blank only adds HfO₂ to HfO₂, which should shift nothing, yet its vacuum step lies 0.21 ± 0.05 V from that of the stack with no layer, for an unknown cause. So the zero of these shifts is unsure by about that much, and those from the blank were mostly more negative than the measured ones.", "threshold_shift_of_all_cells_V": {"mean": -0.301, "standard_error": 0.077, "cells": 127, "mean_from_the_stack_with_no_layer": -0.089}, "r2SCAN": {"vacuum_step_hafnia_less_silica_eV": -0.315, "slab_gap_eV": 4.314, "highest_filled_state_shares": {"Si": 0.0, "O": 0.94, "Hf": 0.04, "La": 0.01, "Be": 0.01}, "lowest_empty_state_shares": {"Si": 0.19, "O": 0.63, "Hf": 0.02, "La": 0.16, "Be": 0.01}, "threshold_shift_V": -1.341, "largest_force_left_eV_per_angstrom": 0.099, "dopants": {"Be": {"effective_coordination_number": 3.17, "oxygen_bond_angstrom": 1.591, "share_of_its_oxygens_on_Si": 0.14, "share_of_its_oxygens_on_Hf": 0.86}, "La": {"effective_coordination_number": 2.9, "oxygen_bond_angstrom": 2.234, "share_of_its_oxygens_on_Si": 0.17, "share_of_its_oxygens_on_Hf": 0.83}}, "Si_O_Si_bridges": 46, "oxygens_on_one_Si": 4, "O_O_bonds": 0}, "structure_from_the_learned_potentials": {"cell_angstrom": [10.5, 10.5, 27.0], "elements": "Si O O Si O O Si O O O O O O O O O O O Si Si O Si O O O O Si Si O O Si O O Si Si O Si O Si Si O O O O Si Si O O O O O O O Si Si O O O Si Si Si O O Si O O O Si O O O Si O O O O Hf O O O O Hf O O O O Hf O O O O O O Hf O Hf O O Hf O O O O Hf Hf Hf Hf Hf O Hf Hf Hf Hf O Hf Hf Hf O Hf O O O O Hf O Hf O O O O O O O O O O Hf O O Hf O Hf O O O O O La Be O La O Be", "tags": "001001101000110110010000100110111011001001111000011011011100100101110101111211211112112222121222212212221121211121221122111221112212122211222112111111111", "positions_angstrom": [[9.808, 4.388, 5.796], [6.827, 3.411, 7.59], [9.577, 6.312, 11.958], [0.954, 9.727, 6.243], [6.502, 7.398, 5.248], [5.001, 6.759, 9.632], [3.018, 4.501, 8.923], [2.878, 5.903, 8.152], [8.749, 7.421, 9.592], [0.759, 0.532, 5.258], [5.803, 4.938, 5.799], [9.678, 7.114, 7.251], [5.439, 5.412, 12.201], [4.242, 1.007, 11.329], [9.866, 4.404, 7.411], [3.034, 8.298, 9.088], [9.632, 1.307, 11.676], [4.779, 7.23, 7.085], [6.358, 0.833, 6.232], [8.6, 0.205, 10.991], [8.28, 4.0, 5.402], [10.03, 7.358, 5.688], [0.396, 3.266, 5.303], [7.738, 0.859, 7.13], [6.188, 4.535, 9.914], [0.888, 8.255, 5.562], [6.811, 3.658, 5.993], [10.055, 6.853, 10.447], [2.09, 10.001, 10.846], [4.859, 0.7, 6.948], [0.069, 4.167, 8.826], [3.461, 7.875, 11.701], [5.816, 2.812, 12.228], [3.263, 0.778, 7.382], [5.823, 3.392, 8.831], [3.523, 4.824, 10.493], [3.914, 7.117, 8.428], [10.159, 9.804, 7.265], [5.768, 1.583, 11.167], [6.037, 6.415, 6.443], [4.265, 3.652, 8.409], [0.1, 3.79, 12.172], [5.926, 2.0, 9.607], [1.638, 3.742, 8.743], [5.075, 5.485, 10.609], [0.844, 1.93, 6.108], [7.196, 6.24, 7.601], [6.655, 10.052, 5.25], [10.175, 5.834, 5.122], [1.71, 2.052, 11.066], [0.031, 5.53, 9.669], [2.39, 1.992, 6.671], [0.896, 7.736, 10.629], [2.803, 0.901, 10.556], [7.415, 8.677, 5.645], [8.798, 9.297, 11.706], [9.96, 3.004, 9.771], [3.128, 1.021, 8.974], [9.21, 0.554, 7.777], [8.287, 7.394, 8.02], [0.111, 2.462, 11.161], [6.299, 2.237, 5.387], [8.869, 8.301, 5.0], [2.406, 8.424, 10.627], [10.222, 1.77, 7.308], [7.931, 4.365, 12.395], [7.039, 0.616, 11.387], [6.392, 4.175, 12.897], [7.6, 8.695, 7.287], [8.927, 0.313, 9.372], [2.43, 9.941, 6.911], [9.437, 4.832, 12.763], [2.964, 2.508, 17.512], [5.905, 2.632, 17.373], [5.976, 7.94, 17.546], [6.221, 9.046, 21.988], [6.346, 4.389, 16.519], [2.71, 7.903, 18.537], [2.723, 9.048, 21.99], [1.98, 6.627, 13.885], [0.635, 0.555, 16.071], [9.652, 9.685, 16.324], [7.654, 8.601, 15.664], [4.468, 6.643, 19.986], [2.688, 3.737, 14.749], [6.262, 5.498, 18.329], [4.466, 2.645, 21.562], [9.719, 6.607, 21.947], [0.969, 9.368, 20.177], [2.719, 3.794, 22.0], [8.256, 3.364, 16.951], [6.217, 1.352, 21.933], [6.257, 4.238, 14.473], [2.72, 10.483, 20.457], [0.962, 1.397, 19.977], [6.221, 10.483, 20.46], [4.465, 1.392, 19.977], [5.538, 8.457, 13.734], [9.721, 10.487, 20.463], [9.721, 9.05, 21.995], [9.684, 5.612, 18.284], [4.47, 9.366, 20.171], [7.97, 1.396, 19.981], [4.471, 7.899, 21.567], [1.09, 1.434, 17.696], [7.817, 1.514, 17.765], [0.967, 2.645, 21.567], [2.485, 4.252, 16.618], [6.214, 3.794, 21.99], [0.87, 7.042, 17.977], [7.785, 7.06, 17.847], [9.694, 4.692, 16.409], [7.972, 7.899, 21.568], [0.997, 5.83, 16.369], [6.218, 5.234, 20.466], [2.718, 5.234, 20.473], [4.29, 6.755, 17.878], [9.683, 4.988, 14.322], [0.97, 7.901, 21.572], [9.718, 1.354, 21.938], [4.864, 0.225, 16.068], [2.733, 0.032, 18.184], [3.712, 8.13, 16.289], [9.72, 5.237, 20.473], [7.973, 6.645, 19.985], [1.77, 8.312, 14.789], [8.218, 0.571, 16.153], [6.284, 0.263, 18.392], [7.97, 4.119, 20.18], [7.974, 9.368, 20.175], [2.636, 5.419, 18.371], [2.72, 6.606, 21.943], [3.024, 9.357, 13.821], [2.715, 1.352, 21.928], [0.969, 4.12, 20.185], [6.223, 6.603, 21.938], [5.55, 8.96, 15.692], [10.23, 8.735, 14.568], [4.465, 4.116, 20.175], [7.968, 2.648, 21.567], [9.717, 3.796, 21.999], [4.536, 1.181, 17.74], [0.572, 3.296, 17.007], [0.966, 6.648, 19.989], [7.883, 5.843, 16.272], [4.417, 5.207, 16.491], [9.498, 8.153, 17.769], [2.528, 4.818, 12.964], [4.082, 8.584, 13.017], [9.72, 0.514, 18.289], [8.187, 8.089, 13.513], [1.239, 8.693, 16.766], [2.646, 9.037, 17.485]]}, "structure_after_r2SCAN": {"cell_angstrom": [10.5, 10.5, 27.0], "elements": "Si O O Si O O Si O O O O O O O O O O O Si Si O Si O O O O Si Si O O Si O O Si Si O Si O Si Si O O O O Si Si O O O O O O O Si Si O O O Si Si Si O O Si O O O Si O O O Si O O O O Hf O O O O Hf O O O O Hf O O O O O O Hf O Hf O O Hf O O O O Hf Hf Hf Hf Hf O Hf Hf Hf Hf O Hf Hf Hf O Hf O O O O Hf O Hf O O O O O O O O O O Hf O O Hf O Hf O O O O O La Be O La O Be", "tags": "001001101000110110010000100110111011001001111000011011011100100101110101111211211112112222121222212212221121211121221122111221112212122211222112111111111", "positions_angstrom": [[9.808, 4.388, 5.796], [6.827, 3.411, 7.59], [9.454, 6.285, 11.856], [0.954, 9.727, 6.243], [6.502, 7.398, 5.248], [4.992, 6.799, 9.629], [3.009, 4.493, 8.909], [2.878, 5.903, 8.152], [8.709, 7.429, 9.573], [0.759, 0.532, 5.258], [5.803, 4.938, 5.799], [9.678, 7.114, 7.251], [5.429, 5.499, 12.131], [4.182, 0.928, 11.276], [9.866, 4.404, 7.411], [2.999, 8.296, 9.043], [9.58, 1.286, 11.665], [4.779, 7.23, 7.085], [6.358, 0.833, 6.232], [8.535, 0.202, 10.977], [8.28, 4.0, 5.402], [10.03, 7.358, 5.688], [0.396, 3.266, 5.303], [7.738, 0.859, 7.13], [6.176, 4.555, 9.874], [0.888, 8.255, 5.562], [6.811, 3.658, 5.993], [9.993, 6.845, 10.407], [1.95, 10.02, 10.696], [4.859, 0.7, 6.948], [0.06, 4.155, 8.827], [3.342, 7.927, 11.666], [5.637, 2.84, 12.15], [3.263, 0.778, 7.382], [5.817, 3.383, 8.826], [3.506, 4.848, 10.465], [3.914, 7.117, 8.428], [10.159, 9.804, 7.265], [5.684, 1.57, 11.144], [6.037, 6.415, 6.443], [4.265, 3.652, 8.409], [-0.034, 3.804, 12.152], [5.883, 1.987, 9.584], [1.629, 3.738, 8.721], [5.058, 5.496, 10.563], [0.844, 1.93, 6.108], [7.196, 6.24, 7.601], [6.655, 10.052, 5.25], [10.175, 5.834, 5.122], [1.639, 2.052, 11.033], [0.03, 5.531, 9.645], [2.39, 1.992, 6.671], [0.852, 7.699, 10.599], [2.726, 0.912, 10.53], [7.415, 8.677, 5.645], [8.669, 9.255, 11.614], [9.928, 3.0, 9.757], [3.106, 1.049, 8.957], [9.21, 0.554, 7.777], [8.287, 7.394, 8.02], [0.049, 2.463, 11.173], [6.299, 2.237, 5.387], [8.869, 8.301, 5.0], [2.316, 8.46, 10.544], [10.222, 1.77, 7.308], [7.803, 4.258, 12.273], [6.987, 0.654, 11.387], [6.26, 4.184, 12.802], [7.6, 8.695, 7.287], [8.896, 0.317, 9.358], [2.43, 9.941, 6.911], [9.261, 4.827, 12.653], [2.579, 2.972, 17.138], [5.507, 3.111, 17.177], [5.547, 8.447, 17.317], [5.806, 9.55, 21.688], [5.968, 4.838, 16.314], [2.312, 8.383, 18.257], [2.308, 9.553, 21.69], [1.435, 7.239, 13.715], [0.259, 1.06, 15.762], [9.252, 10.204, 16.103], [7.333, 8.996, 15.601], [4.052, 7.147, 19.685], [2.311, 4.357, 14.424], [5.878, 6.021, 18.032], [4.051, 3.15, 21.262], [9.304, 7.111, 21.646], [0.554, 9.872, 19.876], [2.304, 4.298, 21.699], [7.859, 3.844, 16.803], [5.802, 1.857, 21.632], [6.075, 4.33, 14.357], [2.305, 10.987, 20.156], [0.547, 1.902, 19.677], [5.806, 10.988, 20.16], [4.05, 1.897, 19.676], [5.298, 8.755, 13.624], [9.306, 10.991, 20.162], [9.306, 9.555, 21.694], [9.25, 6.134, 18.011], [4.055, 9.87, 19.87], [7.555, 1.901, 19.68], [4.056, 8.404, 21.266], [0.718, 1.91, 17.401], [7.398, 1.983, 17.498], [0.552, 3.149, 21.266], [2.1, 4.752, 16.323], [5.799, 4.298, 21.689], [0.459, 7.552, 17.694], [7.4, 7.581, 17.502], [9.314, 5.115, 16.232], [7.557, 8.404, 21.267], [0.584, 6.299, 16.132], [5.803, 5.738, 20.165], [2.303, 5.739, 20.172], [3.886, 7.245, 17.589], [9.382, 5.178, 14.183], [0.555, 8.406, 21.271], [9.302, 1.859, 21.637], [4.483, 0.743, 15.749], [2.341, 0.512, 17.898], [3.322, 8.663, 16.0], [9.304, 5.741, 20.173], [7.558, 7.15, 19.684], [1.437, 8.952, 14.536], [7.783, 1.049, 15.869], [5.869, 0.713, 18.084], [7.555, 4.624, 19.879], [7.558, 9.872, 19.874], [2.267, 5.89, 18.07], [2.305, 7.11, 21.643], [2.803, 9.767, 13.474], [2.3, 1.856, 21.627], [0.554, 4.625, 19.884], [5.808, 7.108, 21.637], [5.206, 9.467, 15.507], [9.834, 9.226, 14.369], [4.05, 4.621, 19.874], [7.553, 3.152, 21.266], [9.302, 4.3, 21.699], [4.134, 1.659, 17.442], [0.207, 3.763, 16.769], [0.55, 7.152, 19.689], [7.508, 6.314, 15.931], [4.049, 5.692, 16.189], [9.132, 8.658, 17.546], [2.218, 5.542, 12.712], [3.893, 8.867, 12.886], [9.322, 0.988, 17.978], [7.948, 8.19, 13.529], [0.85, 9.216, 16.515], [2.243, 9.526, 17.235]]}, "run_times": ["melt and quench of 2 cells with the learned potential PET-MAD, 64 runs (153 atoms): 1,815 to 4,744 s each on 4 vCPUs (AMD EPYC, Intel Xeon).", "r²SCAN relaxation, 127 runs (153 atoms): 96 to 649 s each on 16 vCPUs (AMD EPYC, Intel Xeon).", "HSE06 single point, 4 runs (153 atoms): 370 to 755 s each on 16 vCPUs (AMD EPYC, Intel Xeon)."]}